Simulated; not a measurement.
{"formula": "C4H9B5La2O15", "space_group": "Cc", "property": "Bader charges", "method": {"name": "r²SCAN+rVV10, with Bader's analysis of the density", "program": "our DFT code", "known_error": "In our tests on over 100 crystals, our DFT code's and VASP's mean charges of an element differed by 0.01 e in the median, and by about 0.3 e at most, in perchlorates, where our DFT code's match a calculation with all the electrons."}, "notes": ["Sites are numbered by element in the order of the structure's list, and are given only where an element's atoms differ by 0.05 e or more.", "A Bader charge is not an oxidation state: in a salt it's usually smaller, and in an alloy it also counts how the atoms share the space.", "Our own script averages the atoms' charges, and gives any maximum of the density on a bond between two like atoms of a non-metal or metalloid to those atoms.", "The remaining notes are on the crystal's structure and ground state.", "The gap in r²SCAN+rVV10 is typically 20 to 30% too narrow, by our tests."], "structure": {"cell": {"a": 10.65, "b": 19.96, "c": 6.47, "beta": 90.55}, "sites": [["La", "4a", 0.0101, 0.0686, 0.0017], ["La", "4a", 0.2372, 0.2667, 0.3321], ["H", "4a", 0.0862, 0.4212, 0.0931], ["H", "4a", 0.148, 0.5009, 0.0214], ["H", "4a", 0.2036, 0.4273, 0.9012], ["H", "4a", 0.2785, 0.051, 0.4773], ["H", "4a", 0.3127, 0.0629, 0.7031], ["H", "4a", 0.3915, 0.1493, 0.5212], ["H", "4a", 0.4648, 0.1692, 1.0671], ["H", "4a", 0.4724, 0.0901, 0.9344], ["H", "4a", 0.4629, 0.0932, 0.2074], ["B", "4a", -0.0004, 0.2584, 0.037], ["B", "4a", 0.0057, 0.1938, 0.6954], ["B", "4a", 0.0297, 0.0966, 0.4577], ["B", "4a", 0.1783, 0.2725, 0.8004], ["B", "4a", 0.4112, 0.2999, 0.8469], ["C", "4a", 0.17, 0.4482, 0.0471], ["C", "4a", 0.2741, 0.4419, 0.2029], ["C", "4a", 0.292, 0.1145, 0.0538], ["C", "4a", 0.4327, 0.1175, 0.0638], ["O", "4a", 0.0032, 0.2458, 0.2559], ["O", "4a", 0.0462, 0.1241, 0.6523], ["O", "4a", 0.0818, 0.0392, 0.3931], ["O", "4a", 0.1129, 0.238, 0.6511], ["O", "4a", 0.1282, 0.2849, 0.9892], ["O", "4a", 0.2419, 0.0684, 0.9475], ["O", "4a", 0.2238, 0.1557, 0.1513], ["O", "4a", 0.2722, 0.3957, 0.3379], ["O", "4a", 0.2912, 0.295, 0.7355], ["O", "4a", 0.3465, 0.068, 0.5637], ["O", "4a", 0.3649, 0.483, 0.1984], ["O", "4a", 0.3983, 0.2875, 0.0673], ["O", "4a", 0.4019, 0.1954, 0.4681], ["O", "4a", 0.4541, 0.3697, 0.817], ["O", "4a", 0.4741, 0.3033, 0.4142]], "relaxed_in": "r²SCAN+rVV10", "starting_structure": "a calculated one from the Materials Project"}, "values": {"mean_charges_e": {"La": 2.31, "H": 0.25, "B": 2.43, "C": 0.82, "O": -1.49}, "charges_of_unlike_sites_e": {"H1": 0.07, "H2": 0.05, "H3": 0.07, "H4": 0.61, "H5": 0.63, "H6": 0.65, "H7": 0.08, "H8": 0.03, "H9": 0.07, "C1": -0.04, "C2": 1.67, "C3": 1.68, "C4": -0.05, "O1": -1.61, "O2": -1.62, "O3": -1.54, "O4": -1.62, "O5": -1.61, "O6": -1.28, "O7": -1.3, "O8": -1.31, "O9": -1.63, "O10": -1.24, "O11": -1.31, "O12": -1.61, "O13": -1.45, "O14": -1.61, "O15": -1.59}, "mean_basin_volumes_Å3": {"La": 18.2, "H": 5.1, "B": 1.3, "C": 7.9, "O": 14.7}}, "ground_state": {"method": "r²SCAN+rVV10", "program": "our DFT code", "energy_above_hull_meV_per_atom": 41, "magnetic_order": "none"}, "run_times": {"this_property": ["Our DFT code, r²SCAN+rVV10 single point with Bader charges (70 atoms, 60 k-points): 2.5 min on 16 vCPUs (Intel Xeon)."]}}